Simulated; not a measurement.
{"formula": "Ba2Pt6GaB", "space_group": "R-3m", "property": "plasma frequency and Fermi velocity", "method": {"name": "r²SCAN", "program": "The DFT code and BoltzTraP2 26.3.1", "known_error": "In our tests on 28 metals, its plasma frequencies missed the measured ones by 13% in the median and were mostly too high, most of all in the magnets Fe and FeSn, at 1.7 and 2.6 times the measured."}, "notes": ["BoltzTraP2 interpolated the bands from 299 irreducible k-points. The sums over the Fermi surface are at 300 K, without spin–orbit coupling. The plasma frequency is Drude's, unscreened. All electrons are taken to have one mean free path λ, which isn't calculated. Correlations that make electrons heavier are left out."], "values": {"plasma_frequency_eV": 3.29, "rms_fermi_velocity_1e5_m_per_s": 4.41, "resistivity_times_mean_free_path_1e-16_ohm_m2": 21.6, "lowest_plasma_frequency_eV": 1.89, "highest_plasma_frequency_eV": 3.8, "resistivity_times_mean_free_path_along_best_axis_1e-16_ohm_m2": 16.7, "resistivity_times_mean_free_path_along_worst_axis_1e-16_ohm_m2": 53.6}, "structure": {"cell": {"a": 5.983, "c": 18.816}, "sites": [["Ba", "6c", 0, 0, 0.2861], ["Pt", "18h", 0.1525, 0.8475, 0.1101], ["Ga", "3a", 0, 0, 0], ["B", "3b", 0, 0, 0.5]], "relaxed_in": "r²SCAN", "starting_structure": "a calculated one from the Alexandria database"}, "ground_state": {"method": "r²SCAN", "program": "dft", "energy_above_hull_meV_per_atom": 38, "magnetic_order": "none"}, "notes_on_the_results": {"notes": ["The plasma frequency is 3.80 eV in the ab plane and 1.89 along c, with a root mean square of 3.29. On their own k-mesh, these sums have 0.41 states per eV and atom at the Fermi level.", "The resistivity times λ is 16.7 × 10⁻¹⁶ Ω m² in the ab plane and 53.6 along c, with a harmonic mean of 21.6."]}, "run_times": {"this_property": ["r²SCAN single point with band energies (10 atoms, 245 k-points, bands at 49 k-points): 23 s on 4 vCPUs (AMD EPYC).", "r²SCAN single point with band energies, 4 runs (10 atoms, 245 k-points): from 12 s (bands at 146 k-points) to 22 s (bands at 320 k-points) on 16 vCPUs (AMD EPYC), summing to 73 s.", "BoltzTraP2, band interpolation and Boltzmann transport, 3 runs (10 atoms): from 3 s (5 bands, 49 irreducible k-points) to 4 s (6 bands, 299 irreducible k-points) on 4 vCPUs (AMD EPYC), summing to 11 s.", "Together these used 22 vCPU-minutes."]}}